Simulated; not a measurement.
{"step": "CH3CH(CH3)O* + N2H4* → CH3CH(CH3)OH* + NH2NH*", "face": "TiN(100)", "about": "Part of a network of reactions for the thermal atomic layer deposition of TiN on itself. The slab was cut from the crystal at rev-vdW-DF2's lattice (a = 4.230 Å), and is 6.4 Å thick, with its lowest 50% of atoms held and N and Ti outermost. In rev-vdW-DF2 it had the lowest surface energy of 6 endings with the film's own formula, of 6 low-index faces that aren't polar, each in its smallest cell. In rev-vdW-DF2's tests of this slab with Cl, CO and an adatom, a finer k-mesh than the energies' moved an energy of adsorption by up to 0.03 eV (1.4%), a wider cell (where the site was the same) by 0.010 eV (0.5%), and more held layers by 0.12 eV (6.2%), where the percentages are of those energies' mean size. Its low work function can bring the program's warning of density in the vacuum, but 7.5 Å more vacuum moved the energies of NH₃, NH₂ and Br by under 0.001 eV (0.1% of their binding). Vibrations are taken on a rigid slab, so by the reduced mass the stretch of a bond to one of its N, other than H's, can be a quarter or more too low.", "method": "Plane-wave PAW DFT in our DFT code. rev-vdW-DF2 made the structures and vibrations, from starts that learned potentials proposed, and r²SCAN+rVV10, optB88-vdW and RPBE are single points on those structures. optB88-vdW is close kin to rev-vdW-DF2, so their agreement shows little, and RPBE has no dispersion, so it binds large fragments too weakly. A star marks what is adsorbed. Each fragment is alone in its cell on a clean face, where a film that grows is crowded and rough. Energies are electronic, with no zero-point energy unless they say so. The slab is Ti48N48, with its lowest 48 atoms held, in a cell of 1.07 nm² by 25 Å, with a dipole correction. Its k-mesh is 2×2 shifted for structures and 3×3 for energies, which are extrapolated from a Gaussian smearing of 0.2 eV. Each energy had a search for lower electronic states. rev-vdW-DF2's also tested for a magnet, and the other methods have spin only where it found one. Wavenumbers are with the slab held still, so by the reduced mass the stretch of a bond to one of its atoms is too low, by up to about half where that atom is much the lighter. Reactants and products are each at their lowest found, and apart, from runs that aren't among those timed here. Atoms count as bonded within 1.22 times the sum of their covalent radii plus 0.1 Å, and hollows of different stacking aren't told apart.", "search": "The learned potential PET-MAD began 18 scans and 40 guesses with the bonds half made, and refined the lowest, which it also tried at 24 other places. Another learned potential climbed from 32 copies of the lowest tops. DFT tried 5 of the lowest paths, and a lower one may exist. Moves between sites and conformers are taken to be faster than the step. One calculator jumped between all these structures, which is the likely cause of any warning on its trajectory's energy.", "known_errors": ["Against 15 barriers of small molecules on Ru, Rh, Ir and NiAl, derived from measurements (three are those of functionals that match molecular beams, one of them RPBE), the mean absolute error was 0.41 eV (46% of the mean size) in rev-vdW-DF2, 0.50 (55%) in r²SCAN+rVV10, 0.35 (39%) in optB88-vdW and 0.16 (18%) in RPBE. On average rev-vdW-DF2 put the 7 from the gas 0.56 eV (77%) too low, the 5 splittings on the surface 0.29 eV (31%) too low and the 3 recombinations 0.28 eV (22%) too high. In rev-vdW-DF2, 29 differences between them of over 0.2 eV (0.87 on average) were 58% off, and 86% had the right sign. So rev-vdW-DF2 missed our pass mark (0.2 eV and 25%, with differences under 50% off and 85% right in sign). RPBE met it. Trends between faces are barely tested. No measured case had a halogen, a precursor or a large ligand, or was on Mo or a silicide.", "A random 162 steps were searched again on PET-MAD alone, about three times as hard and from another seed. In rev-vdW-DF2 its top was over 0.1 eV lower (about 14% of a typical barrier) in 24, and that much higher in 11. Only 10 of the lower ones were converged saddles that lead to the products, and those were at most 0.5 eV lower.", "As a test of the program alone, VASP made r²SCAN+rVV10 single points on the same structures for 1099 steps of smaller fragments without spin. Its barriers differed from our DFT code's by a mean 0.004 eV (0.6% of their mean size), and by at most 0.03."], "outcome": "The top is a saddle that was converged on DFT's forces, with a negative curvature along its mode. DFT relaxations from its two sides gave the structures before and after it. Those could stop at 0.05 eV/Å, so either may be a shelf and no true minimum.", "top_above_the_reactants_eV": {"rev-vdW-DF2": 0.43, "r²SCAN+rVV10": 0.44, "optB88-vdW": 0.43, "RPBE": 0.55, "range": "0.12 eV, 26% of their mean size (0.01 eV without RPBE)"}, "reaction_energy_eV": {"rev-vdW-DF2": 0.61, "r²SCAN+rVV10": 0.63, "optB88-vdW": 0.62, "RPBE": 0.56, "range": "0.07 eV, 12% of their mean size (0.02 eV without RPBE)", "signs": "agree"}, "rates": {"about": "By transition-state theory, at kT/h over the highest in free energy of the top and the two sides, with no tunnelling, diffusion or count of equivalent paths. Where two fragments meet, a constant is per site, and is to be multiplied by both coverages. The adsorbate's atoms vibrate harmonically on a rigid slab, with imaginary modes and those under 50 cm⁻¹ raised to that, which understates the entropy of what is loosely bound.", "°C": [200, 300, 400], "forward": {"rev-vdW-DF2_zero_point_change_to_the_top_eV": -0.07, "rev-vdW-DF2_prefactor_over_the_top_at_300_°C_per_s": "1.4e+12", "log10_rate_constant_per_s": {"rev-vdW-DF2": [7.2, 8.4, 9.2], "r²SCAN+rVV10": [6.9, 8.2, 9.1], "optB88-vdW": [7.1, 8.3, 9.1], "RPBE": [7.1, 7.9, 8.5], "range": [0.3, 0.5, 0.7], "range_without_RPBE": [0.3, 0.2, 0.1]}}, "backward": {"rev-vdW-DF2_zero_point_change_to_the_top_eV": -0.03, "rev-vdW-DF2_prefactor_over_the_top_at_300_°C_per_s": "6.0e+11", "log10_rate_constant_per_s": {"rev-vdW-DF2": [13.0, 13.1, 13.1], "r²SCAN+rVV10": [13.0, 13.1, 13.1], "optB88-vdW": [13.0, 13.1, 13.1], "RPBE": [12.3, 12.2, 12.1], "range": [0.7, 0.9, 1.0], "range_without_RPBE": [0.0, 0.0, 0.0]}}}, "in_rev-vdW-DF2": {"apart": {"CH3CH(CH3)O*": "O to 1 Ti", "N2H4*": "N to 1 Ti (×2)", "CH3CH(CH3)OH*": "O to 1 Ti", "NH2NH*": "N to 1 Ti (×2)"}, "along_the_path": {"before": {"eV_against_the_top_on_the_structures_mesh": -0.87, "parting_N12–H13_Å": 1.03, "forming_O11–H13_Å": 3.66, "bonded": "O to 1 Ti; N to 1 Ti (×2)"}, "top": {"eV_against_the_top_on_the_structures_mesh": 0.0, "parting_N12–H13_Å": 1.58, "forming_O11–H13_Å": 1.09, "bonded": "O to 1 Ti; N to 1 Ti (×2)"}, "after": {"eV_against_the_top_on_the_structures_mesh": 0.0, "parting_N12–H13_Å": 1.7, "forming_O11–H13_Å": 1.05, "bonded": "O to 1 Ti; N to 1 Ti (×2)"}}, "at_the_top": {"bonds_to_the_slab_Å": {"O11–Ti(s)": [2.24], "N12–Ti(s)": [2.3], "N15–Ti(s)": [2.29]}, "own_bonds_Å": {"C1–C5": 1.52, "C5–C7": 1.52, "C5–O11": 1.44, "N12–N15": 1.47}, "bader_charge_e": -0.67, "bader_charges_e": {"C1": 0.01, "C5": 0.51, "C7": 0.03, "O11": -1.15, "N12": -0.8, "N15": -0.74}, "work_function_eV": {"clean": 3.17, "with_it": 2.67}, "d_band_centre_of_the_bonded_atoms_when_clean_eV": 0.79, "largest_move_of_a_slab_atom_Å": 0.18, "wavenumbers_cm-1": "72i 43 53 69 112 144 181 213 232 237 288 315 372 408 420 514 547 701 808 868 892 911 937 1063 1107 1119 1148 1197 1214 1294 1306 1321 1343 1360 1426 1430 1440 1448 1481 1543 1772 2873 2924 2931 2988 2999 3009 3014 3258 3272 3354", "structure_Å": "C1 0.00 0.00 3.53; H2 -0.58 -0.61 4.24; H3 -0.66 0.24 2.68; H4 0.28 0.94 4.03; C5 1.24 -0.76 3.07; H6 0.91 -1.68 2.55; C7 2.17 -1.13 4.22; H8 2.50 -0.23 4.76; H9 3.06 -1.65 3.83; H10 1.66 -1.80 4.93; O11 1.97 0.01 2.09; N12 2.03 2.64 2.10; H13 1.79 1.07 2.16; H14 1.82 3.16 2.96; N15 3.47 2.36 2.09; H16 3.70 1.65 2.80; H17 4.00 3.22 2.30; Ti(s) 2.31 -0.58 -0.04; Ti(s) 1.52 3.48 0.02; Ti(s) 4.01 1.88 -0.08"}}, "notes": ["In rev-vdW-DF2, r²SCAN+rVV10, optB88-vdW the top lies below the reactants or the products, so the barrier is only the rise to the higher of those."], "notes_on_the_results": {"doubts": ["The minimum just before the top, with the reactants side by side, lies 0.44 eV below them apart, so the barrier from there is that much higher."]}, "run_times": ["a search for a fragment's poses with the learned potential PET-MAD (107 atoms): 1,323 s on 16 vCPUs (Intel Xeon).", "a search for a step's saddles with the learned potential PET-MAD (113 atoms): 3,538 s on 16 vCPUs (Intel Xeon).", "rev-vdW-DF2 search for a saddle and its ends in our DFT code, with the learned potential PET-MAD choosing the steps, 2 runs (113 atoms): 927 to 1,889 s each on 16 vCPUs (Intel Xeon).", "rev-vdW-DF2 relaxation of a slab in our DFT code (96 atoms): 72 s on 16 vCPUs (Intel Xeon).", "rev-vdW-DF2 single point on a slab in our DFT code, with a search for lower electronic states, 3 runs (96 to 113 atoms): 53 to 346 s each on 16 vCPUs (AMD EPYC, Intel Xeon).", "r²SCAN+rVV10 single point on a slab in our DFT code, with a search for lower electronic states, 2 runs (96 to 113 atoms): 141 to 260 s each on 16 vCPUs (AMD EPYC).", "optB88-vdW single point on a slab in our DFT code, with a search for lower electronic states, 2 runs (96 to 113 atoms): 53 to 80 s each on 16 vCPUs (AMD EPYC).", "RPBE single point on a slab in our DFT code, with a search for lower electronic states, 2 runs (96 to 113 atoms): 125 to 145 s each on 16 vCPUs (Intel Xeon).", "searches for saddles and their ends with a learned potential, and not DFT (113 atoms): 28 s on one shared H100.", "rev-vdW-DF2 force constants of an adsorbate by finite differences in our DFT code, 3 runs (113 atoms): 453 to 1,171 s each on 16 vCPUs (AMD EPYC, Intel Xeon)."]}